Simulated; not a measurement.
{"formula": "Ga2SnGeS6", "space_group": "Fdd2", "property": "an insulator's quasiparticle gap, as photoemission measures it", "method": {"name": "G₀W₀, starting from the crystal as relaxed in r²SCAN+rVV10", "program": "dft", "settings": {"start": "r²SCAN"}, "as_run": ["G₀W₀ from r²SCAN, by the DFT code, on the structure that r²SCAN+rVV10 relaxed in the DFT code, with the screening's full dependence on frequency and without spin–orbit coupling or phonons."], "by_quantity": ["band gap, least direct gap: G₀W₀ from r²SCAN"], "in_general": "One step of many-body perturbation theory corrects a starting functional's band edges for screened exchange and correlation. Excitons, phonons and spin–orbit coupling, which usually lower absorption edges, are left out. Started from r²SCAN it averaged 0.1 eV above 24 simple solids' measured gaps, and started from HSE06 0.3, scattering by 0.2. From r²SCAN, shallow filled d levels left gaps too narrow, by 1.4 eV in CuCl and 0.5 in ZnO, probably partly because our basis is incomplete. The DFT code calculates the quasiparticle levels. Our own scripts extrapolate them in plane waves and k-points, interpolate the corrections onto the crystal's denser bands, and for heavy atoms may estimate spin–orbit coupling from its effect in r²SCAN."}, "notes": ["G₀W₀ from r²SCAN, by the DFT code, on the structure that r²SCAN+rVV10 relaxed in the DFT code, with the screening's full dependence on frequency and without spin–orbit coupling or phonons."], "caution": "Some of these results are doubtful; see the notes after them.", "structure": {"cell": {"a": 7.167, "b": 45.27, "c": 11.646}, "sites": [["Ga", "16b", 0.0075, 0.1844, 0], ["Ga", "16b", 0.0268, 0.1336, 0.2306], ["Sn", "16b", 0.04, 0.3256, 0.0976], ["Ge", "8a", 0, 0, 0.3129], ["Ge", "8a", 0, 0, 0.8022], ["S", "16b", -0.0021, 0.0397, 0.2031], ["S", "16b", 0.0135, 0.3695, 0.924], ["S", "16b", -0.0049, 0.1441, 0.8933], ["S", "16b", 0.0074, 0.2544, 0.1773], ["S", "16b", 0.0172, 0.0392, 0.6861], ["S", "16b", 0.0923, 0.1809, 0.1857]], "relaxed_in": "r²SCAN+rVV10", "starting_structure": "a calculated one from the Materials Project"}, "values": {"band_gap_by_G₀W₀_from_r²SCAN_in_eV": 2.56, "least_direct_gap_by_G₀W₀_from_r²SCAN_in_eV": 2.56, "excess_of_the_least_direct_gap_over_the_band_gap_by_G₀W₀_from_r²SCAN_in_eV": 0}, "notes_on_the_results": {"notes": ["Band gap by G₀W₀: 2.56 eV, direct, at Γ. Other k-points, in another valley or along a flat band, lie so near an edge in energy that whether the gap is direct is too close to tell. Taken at face value, the valence band is 0.02 eV lower at a point near k = (0.29, 0, 0) than at Γ, and the conduction band is 0.04 eV higher at a point near k = (0, 0, 0.5) than at Γ. Here k is in the reciprocal axes of the conventional cell.", "In r²SCAN without rVV10, G₀W₀'s two edge states lie 1.53 eV apart. With bare exact exchange in place of r²SCAN's exchange and correlation they would lie 8.4 eV apart, so screening takes back 5.9 eV. The quasiparticles' weights Z are 0.76 at the top and 0.79 at the bottom.", "Convergence: 9 k-points, with the screening and the empty bands cut off at 100 eV, give an unconverged 2.53 eV. Extrapolating the mesh, from 3 and 9 points, changes that by 0.00 eV. Extrapolating the basis, by runs with harder PAW files and cutoffs of up to 260 eV on a coarser mesh, and by a remainder that is fitted to higher cutoffs in small cells, changes it by +0.03 eV. The numerical error is about ±0.05 eV, mostly from the basis.", "Spin–orbit coupling changes r²SCAN's gap by under 0.02 eV."], "on_the_method": {"caveats": ["The numerical error is about ±0.05 eV, mostly from the basis."], "uncertainty_of_the_calculation": {"band gap": "0.05 eV"}}}, "run_times": {"this_calculation": ["G₀W₀@r²SCAN quasiparticle energies with their ground state, 3 runs (40 atoms): from 57 s (2 k-points, 2,325 bands, 100 eV screening cutoff) to 4.9 min (2 k-points, 2,536 bands, 105 eV screening cutoff) on 16 vCPUs, summing to 7.2 min.", "G₀W₀@r²SCAN quasiparticle energies with their ground state, 3 runs (40 atoms): from 3.5 min (9 k-points, 2,325 bands, 100 eV screening cutoff) to 17 min (2 k-points, 9,220 bands, 260 eV screening cutoff) on 60 vCPUs (AMD EPYC), summing to 25 min.", "r²SCAN+rVV10 single point with band energies, 2 runs (40 atoms, 15 k-points): 14 s (bands at 1 k-point) and 23 s (bands at 3 k-points) on 16 vCPUs (Intel Xeon).", "r²SCAN single point (40 atoms, 15 k-points): 49 s on 4 vCPUs (Intel Xeon).", "r²SCAN single point (40 atoms, 45 k-points): 22 s on 16 vCPUs (AMD EPYC).", "r²SCAN single point with band energies, 3 runs (40 atoms, 15 k-points): from 16 s (bands at 7 k-points) to 32 s (bands at 36 k-points) on 16 vCPUs, summing to 79 s.", "r²SCAN single point with band energies (40 atoms, 15 k-points, bands at 1 k-point): 26 s on 4 vCPUs (AMD EPYC).", "r²SCAN+SOC single point with band energies (40 atoms, 15 k-points, with a search for the band edges over many further k-points): 2.2 min on 16 vCPUs (Intel Xeon).", "Together these used 28 vCPU-hours."]}}